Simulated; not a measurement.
{"formula": "CuTaN2", "space_group": "R-3m", "property": "band gap under pressure", "method": {"name": "r²SCAN, from cells of slightly less and more volume with the shape and atoms relaxed, at 0 K", "program": "dft", "known_error": "In our tests of r²SCAN on nine mostly stiff crystals without moments, the gap's dE/d ln V was on average 1.0 eV from the measured one and its dE/dP 7 meV per GPa, though a soft crystal's error per GPa can be many times that."}, "notes": ["The slopes leave out spin–orbit coupling, which can change them."], "structure": {"cell": {"a": 3.139, "c": 17.389}, "sites": [["Cu", "3a", 0, 0, 0], ["Ta", "3b", 0, 0, 0.5], ["N", "6c", 0, 0, 0.1061]], "relaxed_in": "r²SCAN", "starting_structure": "a calculated one from the Materials Project"}, "values": {"gap_slope_with_pressure_meV_per_GPa": -9.3, "gap_slope_with_log_volume_eV": 2.03, "least_direct_gap_slope_with_log_volume_eV": 1.64, "hydrostatic_bulk_modulus_GPa": 217}, "ground_state": {"method": "r²SCAN", "program": "dft", "energy_above_hull_meV_per_atom": 149, "band_gap_eV": 0.75, "band_gap_with_spin_orbit_eV": 0.68, "magnetic_order": "none"}, "notes_on_the_results": {"notes": ["With 2% less and more volume (steps of 0.02 in ln V), and the shape and atoms relaxed, the pressure changes by +4.52 and −4.17 GPa, which is a bulk modulus of 217 GPa. Each 1% of volume changes a by 0.38% and c by 0.23%.", "The r²SCAN gap changes by −42 meV when squeezed and by +39 meV when stretched, so dE/d ln V is 2.03 eV and dE/dP is −9.3 meV per GPa.", "The least direct gap changes by −34 meV when squeezed and by +31 meV when stretched, so its dE/d ln V is 1.64 eV and its dE/dP is −7.5 meV per GPa.", "The remaining notes are on the crystal's structure and ground state.", "At its size, the gap in r²SCAN is typically 20 to 40% too narrow, by our tests, and can be under half the real one."]}, "run_times": {"this_property": ["r²SCAN relaxation in a fixed cell, 5 runs (4 atoms, 864 k-points): from 5 s (1 step) to 9 s (3 steps) on 4 vCPUs (AMD EPYC), summing to 34 s.", "r²SCAN single point with band energies, 3 runs (4 atoms, 500 k-points): from 4 s (bands at 50 k-points) to 5 s (bands at 59 k-points) on 4 vCPUs (AMD EPYC), summing to 14 s.", "Together these used 3.2 vCPU-minutes."]}}